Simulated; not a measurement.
{"formula": "C10H16O4S2", "space_group": "P-1", "property": "orbital make-up of the electronic states", "method": {"name": "r²SCAN+rVV10, with Löwdin's projections of the states", "program": "our DFT code", "known_error": "In our tests on 61 crystals, our DFT code and VASP agreed within 0.05 eV on a centre and 1 point on a share nine times in ten, but another choice of orbitals often changes a share by 10 to 60% of itself, and typically moves a centre by 0.1 eV, or by 0.3 for an early metal's d and 0.7 for a metal's p."}, "notes": ["Our DFT code projects the states on free atoms' orbitals, made orthogonal by Löwdin's method, and our own script averages over energy, so counts and shares are approximate.", "A shell's centre is the mean energy of the middle 80% of its filled states, over all its element's atoms, and its marks are the means around their 10% and 90% points. Its count includes its share of the bonds, so a formally empty shell has one too.", "What a shell has below the lowest energy that is counted, as in the 2s bands of N, O and F, is left out, so its count can be short.", "Energies are from the valence-band top, and states are counted down to −12 eV. A shell may have gaps between its marks, so its centre is a mean and needn't be a level. Weight in a distant band can pull a mark far out, and the centre too.", "The shares of the highest filled and the lowest empty state are means over any states that are degenerate with them. Those within 0.3 eV can differ, since a flatter band nearby can outweigh that state.", "The rest of the states lies in shells that aren't named, such as most elements' outer s, or in no orbital, as between the atoms.", "The remaining notes are on the crystal's structure and ground state.", "In a crystal of molecules, the gap in r²SCAN+rVV10 was typically 35 to 45% narrower than by G₀W₀ in our tests."], "values": {"filled_shells": {"C 2p": {"electrons_per_atom": 2.7, "centre_eV": -5.61, "lower_mark_eV": -9.0, "upper_mark_eV": -3.0}, "H 1s": {"electrons_per_atom": 0.7, "centre_eV": -5.58, "lower_mark_eV": -9.8, "upper_mark_eV": -2.8}, "O 2p": {"electrons_per_atom": 4.4, "centre_eV": -4.52, "lower_mark_eV": -8.4, "upper_mark_eV": -1.8}, "S 3p": {"electrons_per_atom": 3.9, "centre_eV": -2.23, "lower_mark_eV": -6.2, "upper_mark_eV": -0.2}}, "shares_within_0.3_eV_of_the_valence_band_top_percent": {"S 3p": 81, "C 2p": 7, "H 1s": 5, "O 2p": 4, "the rest": 3}, "shares_within_0.3_eV_of_the_conduction_band_bottom_percent": {"C 2p": 44, "O 2p": 27, "S 3p": 16, "H 1s": 4, "the rest": 9}, "shares_of_the_highest_filled_state_percent": {"S 3p": 81, "C 2p": 7, "H 1s": 6, "O 2p": 4, "the rest": 2}, "shares_of_the_lowest_empty_state_percent": {"C 2p": 43, "O 2p": 26, "S 3p": 16, "H 1s": 5, "the rest": 10}}, "structure": {"cell": {"a": 5.231, "b": 6.671, "c": 8.869, "alpha": 72.28, "beta": 74.31, "gamma": 84.94}, "sites": [["C", "2i", 0.1317, 0.4504, 0.2368], ["C", "2i", 0.168, 0.5482, 0.6954], ["C", "2i", 0.1623, 0.8939, 0.1501], ["C", "2i", 0.2687, 0.7517, 0.5666], ["C", "2i", 0.2992, 0.8829, 0.2807], ["H", "2i", 0.0529, 0.1008, 0.8047], ["H", "2i", 0.1942, 0.3186, 0.1858], ["H", "2i", 0.2324, 0.4332, 0.3331], ["H", "2i", 0.2098, 0.8885, 0.6116], ["H", "2i", 0.2284, 0.4173, 0.6431], ["H", "2i", 0.2308, 0.0333, 0.0472], ["H", "2i", 0.2646, 0.525, 0.7946], ["H", "2i", 0.4844, 0.7529, 0.5221], ["O", "2i", 0.1545, 0.7769, 0.4293], ["O", "2i", 0.4844, 0.043, 0.7439], ["S", "2i", 0.2636, 0.6752, 0.0643]], "relaxed_in": "r²SCAN+rVV10", "starting_structure": "a measured one from the Crystallography Open Database"}, "ground_state": {"method": "r²SCAN+rVV10", "program": "our DFT code", "energy_above_hull_meV_per_atom": 146, "magnetic_order": "none"}, "notes_on_the_results": {"notes": ["The remaining notes are on the crystal's structure and ground state.", "Its volume ends 6% smaller than in the measured structure from which it began. The calculation leaves out thermal and zero-point expansion."]}, "run_times": {"this_property": ["Our DFT code, r²SCAN+rVV10 single point with density of states (32 atoms, 60 k-points, 693-point k-mesh for the density of states): 45 s on 16 vCPUs (AMD EPYC)."]}}